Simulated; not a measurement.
{"case": "H as an interstitial at the interface of Ag(110) on GaAs(110)", "method": "The results below are calculated by density functional theory, and not measured. Each follows the name of its functional. The learned potential PET-MAD relaxed 184 starting structures. From its lowest, the roomiest holes, forms found in other regions and displacements of the best, r²SCAN in our DFT code (PAW, 500 eV, Gaussian smearing of 0.1 eV) relaxed 30 to 0.02 eV/Å on a shifted 3×3 k-mesh, and gave the listed sites' values on 6×6. The slab has a dipole correction. Its two ends are held, at the distance that PET-MAD's relaxation or else the clean cell gave, unless r²SCAN's stress across it was over 0.3 GPa and so reset that. HSE06, also in our DFT code, ran on the whole cell at r²SCAN's structures. Its value is its difference from r²SCAN on 2×2, added to r²SCAN's. Taking that on 2×2 with another shift instead moves the energies and shifts that are given by up to 0.04 eV. For 3 of HSE06's sites our DFT code warned that a state with a gap or unpaired electrons might lie lower, which wasn't pursued. Band edges are the bulk crystal's in the same functional, placed in the cell by the potential at its atoms. For the lower density, only each region's lowest site, and any undistorted rival of a distorted one, were relaxed again by r²SCAN in a wider cell, with spin where they had it and values on 3×4. The meshes leave a change of under about 0.03 eV between the densities unresolved. A site has spin only where a moment is given. Nothing has spin–orbit coupling.", "check_against_measurements": "Too few measurements were found to check this method on compounds: r²SCAN missed 5 measured shifts of the barrier, all but one by hydrogen at an unknown density, by 0.06 eV (root mean square), against 0.14 eV for guessing no change. At contacts on Si and Ge the same method failed its checks of both segregation energies and shifts. No measurement tested a segregation or partition energy at a contact on a compound, which site is lowest, the barriers themselves, or any value in HSE06 or at the lower density.", "numerical_checks": "In 24 cases at contacts, r²SCAN single points in VASP came within 0.08 eV of our DFT code's for one segregation energy each and any shift, and a finer k-mesh moved those by up to 0.04 eV. A longer search found no lower site for that energy but for a form of Se in Si that only a dense sheet can take. A slab thinner by a fifth moved four dopants' energies at one contact by up to 0.07 eV from the semiconductor's interior and 0.13 eV from the metal's.", "limits": "This is one ordered interface at 0 K, with one dopant atom in each cell. It has no steps, dislocations, vacancies, clusters or second phases, which can dominate a real sample, and nothing tests whether so much of the dopant would dissolve.", "interface": "Calculated figures here are r²SCAN's, unless another method is named. Ag (fcc, space group Fm-3m, with a = 4.11 Å before straining) is laid with its (110) face on GaAs(110), and its [0 0 1] direction along the semiconductor's [1 −1 0]. The semiconductor has r²SCAN's own lattice, and the contact is strained to fit it, by −2.4% both along that direction and across it. That leaves it under a mean compression of 2.5 GPa, which a relaxed film lacks. That stress raises a dopant's energy inside the contact by about 0.08 eV for each 5 Å³ that it adds, and does the opposite for one that shrinks the crystal. This orientation was picked because it fits a small cell, and needn't be the one in which a real film grows. The GaAs ends in a plane of 2 Ga and 2 As. The next plane has 2 Ag, and the one over it 4 Ag. The bonds from the semiconductor to the contact, up to 1.2 times the sum of the covalent radii, are 4 Ga–Ag of 2.59 to 2.78 Å and 4 As–Ag of 2.62 to 2.81 Å. The slab has 30 Å of the semiconductor under 15 Å of the contact. The contact's far face is held on the strained crystal's sites, and is bare. Hydrogen closes every bond of the semiconductor's far face. The learned potential PET-MAD searched over where the contact begins and how the two lie, with single atoms of Ag added or removed, and r²SCAN relaxed 9 of its lowest structures. The lowest of those was taken. Short anneals with that potential then found no lower arrangement of the same atoms. The search may have missed a lower structure, and kept only abrupt ones, so any mixing or further reaction of the two crystals is left out. The structure wasn't compared with a measured one.", "definitions": "The segregation energy is that of the cell with H on the lowest site found at the interface, less that with it on the lowest found in one side's interior, both as an interstitial. It is negative where the dopant prefers the interface, which reaches from about 3.7 Å under the boundary to 4.2 Å over it. The boundary is the height at which GaAs, below, meets Ag. The energies in sites count from that lowest site at the interface. Every cell is neutral and has one dopant, so in an interior too the dopants form a sheet. Its carriers can pass to the other side, 1 to 2 nm away, so that reference isn't a bulk crystal's at a set Fermi level. The shift is the doped cell's barrier for electrons less the clean cell's, from the electrostatic potential at the deep atoms of each side, so that it includes any band bending in the first 1 to 2 nm. The barrier for holes changes by as much the other way. A barrier lies between the Fermi level and a band edge of bulk GaAs, and is negative where the Fermi level is in that band. H was also tried in place of Ag, with DFT only where the potential put that near the lowest. Sites that replace different atoms are compared at the chemical potentials that the crystals GaAs and Ag set. It wasn't tried in place of Ga or As, where it may lie lower.", "warnings": ["HSE06 had a coarse k-mesh here, on which other contacts' shifts were up to about 0.1 eV off.", "Some of these results are doubtful; see the notes after them."], "dopant_density_in_1e14_per_cm2": 2.2, "segregation_energy_eV": {"from the interior of GaAs": {"r2SCAN": -1.59, "HSE06": -1.65}, "from the interior of Ag": {"r2SCAN": -0.5, "HSE06": -0.44}}, "electron_barrier_shift_eV": {"r2SCAN": 0.1, "HSE06": 0.14}, "lowest_site_at_the_interface": {"relaxed_in": "r2SCAN", "place": "the interface", "sort": "as an interstitial", "height_over_the_boundary_A": 0.3, "neighbours": "1 Ga at 1.69 Å and 2 Ag at 1.86 to 1.97 Å"}, "partition_energy_eV": {"inside Ag less inside GaAs": {"r2SCAN": -1.09, "HSE06": -1.21}}, "barriers_eV": {"r2SCAN": {"clean": {"for electrons": 0.58, "for holes": 0.38}, "doped": {"for electrons": 0.68, "for holes": 0.28}}, "HSE06": {"clean": {"for electrons": 0.81, "for holes": 0.54}, "doped": {"for electrons": 0.95, "for holes": 0.4}}}, "at_a_lower_density_in_r2SCAN": {"dopant_density_in_1e14_per_cm2": 1.1, "segregation_energy_eV": {"from the interior of GaAs": -1.53, "from the interior of Ag": -0.49}, "electron_barrier_shift_eV": 0.02, "neighbours_at_the_interface": "1 Ga at 1.70 Å and 2 Ag at 1.84 to 1.94 Å"}, "sites": [{"relaxed_in": "r2SCAN", "place": "the interior of GaAs", "sort": "as an interstitial", "height_over_the_boundary_A": -16.7, "neighbours": "1 As at 1.65 Å and 1 Ga at 1.69 Å", "counts_as_the_interface": false, "energy_eV": {"r2SCAN": 1.75}, "raises_the_upper_ends_levels_against_the_lowers_by_eV": {"r2SCAN": 1.04}}, {"relaxed_in": "r2SCAN", "place": "the interior of GaAs", "sort": "as an interstitial", "height_over_the_boundary_A": -15.8, "neighbours": "1 As at 1.69 Å and 1 Ga at 1.72 Å", "moment_muB": {"r2SCAN": 0.8}, "counts_as_the_interface": false, "energy_eV": {"r2SCAN": 1.59, "HSE06": 1.65}, "raises_the_upper_ends_levels_against_the_lowers_by_eV": {"r2SCAN": 0.74}}, {"relaxed_in": "r2SCAN", "place": "the interface", "sort": "as an interstitial", "height_over_the_boundary_A": 0.3, "neighbours": "1 Ga at 1.69 Å and 2 Ag at 1.86 to 1.97 Å", "counts_as_the_interface": true, "energy_eV": {"r2SCAN": 0.0, "HSE06": 0.0}, "electron_barrier_shift_eV": {"r2SCAN": 0.1, "HSE06": 0.14}}, {"relaxed_in": "r2SCAN", "place": "the interface", "sort": "in place of Ag", "height_over_the_boundary_A": 0.6, "neighbours": "1 Ga at 1.65 Å and 1 Ag at 1.89 Å", "replaces_atom": 78, "moved_off_that_site_A": 1.4, "counts_as_the_interface": true, "energy_eV": {"r2SCAN": -0.11, "HSE06": -0.13}, "electron_barrier_shift_eV": {"r2SCAN": 0.03, "HSE06": 0.04}}, {"relaxed_in": "r2SCAN", "place": "the interface", "sort": "as an interstitial", "height_over_the_boundary_A": 1.9, "neighbours": "3 Ag at 1.82 to 1.89 Å", "counts_as_the_interface": true, "energy_eV": {"r2SCAN": 0.42}, "electron_barrier_shift_eV": {"r2SCAN": 0.03}}, {"relaxed_in": "r2SCAN", "place": "the interface", "sort": "as an interstitial", "height_over_the_boundary_A": 2.0, "neighbours": "3 Ag at 1.80 to 1.89 Å", "counts_as_the_interface": true, "energy_eV": {"r2SCAN": 0.46}, "electron_barrier_shift_eV": {"r2SCAN": 0.08}}, {"relaxed_in": "r2SCAN", "place": "the interface", "sort": "as an interstitial", "height_over_the_boundary_A": 2.1, "neighbours": "4 Ag at 1.89 to 2.13 Å", "counts_as_the_interface": true, "energy_eV": {"r2SCAN": 0.39}, "electron_barrier_shift_eV": {"r2SCAN": 0.05}}, {"relaxed_in": "r2SCAN", "place": "the interior of Ag", "sort": "as an interstitial", "height_over_the_boundary_A": 7.9, "neighbours": "6 Ag at 1.97 to 2.12 Å", "counts_as_the_interface": false, "energy_eV": {"r2SCAN": 0.51}}, {"relaxed_in": "r2SCAN", "place": "the interior of Ag", "sort": "as an interstitial", "height_over_the_boundary_A": 9.5, "neighbours": "6 Ag at 2.03 to 2.21 Å", "counts_as_the_interface": false, "energy_eV": {"r2SCAN": 0.5, "HSE06": 0.44}}], "change_in_an_electrons_potential_energy": {"about": "In r²SCAN, with the dopant on that lowest site: the median over the other atoms in slices of 4 Å, against the deep atoms of GaAs.", "height_over_the_boundary_A": [-30, -26, -22, -18, -14, -10, -6, -2, 2, 6, 10, 14], "eV": [0.0, 0.0, 0.0, 0.0, 0.0, 0.0, 0.0, -0.01, -0.06, -0.1, -0.1, -0.1]}, "structures": {"about": "Cartesian positions in Å, both relaxed in r²SCAN. The doped one has the lowest site at the interface, and began from PET-MAD's relaxed structure. Atoms count from 1.", "cell": [[4.007, 5.6668, 0.0], [-4.007, 5.6668, 0.0], [0.0, 0.0, 60.4592]], "boundary_z": 38.57, "held_atoms": [1, 2, 3, 4, 11, 12, 13, 14, 21, 22, 23, 24, 88, 89, 95, 96, 102, 103, 109, 110], "clean": ["Ga -0.028 11.246 7.783", "As -2.031 6.986 7.973", "Ga 1.976 2.842 9.894", "As -0.028 9.918 9.851", "Ga 3.982 5.660 11.856", "As -2.029 7.076 11.876", "Ga 1.980 2.829 13.872", "As -0.023 9.913 13.862", "Ga 3.986 5.662 15.865", "As -2.025 7.079 15.871", "Ga -0.028 5.579 7.782", "As 1.976 6.986 7.973", "Ga 1.976 8.509 9.893", "As -0.028 4.252 9.850", "Ga -0.025 5.660 11.856", "As 1.978 7.076 11.876", "Ga 1.980 8.496 13.872", "As -0.023 4.246 13.862", "Ga -0.021 5.662 15.865", "As 1.982 7.079 15.871", "H -0.028 10.372 6.501", "H -2.032 7.871 6.754", "H -0.028 4.705 6.500", "H 1.976 7.870 6.754", "Ga 1.984 2.829 17.872", "As -0.019 9.913 17.869", "Ga 3.990 5.662 19.872", "As -2.021 7.080 19.874", "Ga 1.988 2.829 21.876", "As -0.015 9.914 21.874", "Ga 3.994 5.663 23.877", "As -2.017 7.081 23.878", "Ga 1.992 2.830 25.881", "As -0.011 9.914 25.880", "Ga 3.997 5.664 27.883", "As -2.013 7.081 27.884", "Ga 1.996 2.831 29.887", "As -0.008 9.915 29.886", "Ga 1.984 8.496 17.872", "As -0.019 4.247 17.869", "Ga -0.017 5.663 19.872", "As 1.986 7.080 19.874", "Ga 1.988 8.496 21.876", "As -0.015 4.247 21.875", "Ga -0.013 5.663 23.877", "As 1.990 7.081 23.878", "Ga 1.992 8.497 25.880", "As -0.011 4.247 25.880", "Ga -0.010 5.663 27.883", "As 1.994 7.081 27.884", "Ga 1.996 8.498 29.887", "As -0.008 4.248 29.886", "Ga 4.001 5.667 31.888", "As -2.009 7.083 31.891", "Ga 2.003 2.837 33.893", "As -0.002 9.916 33.890", "Ga 3.990 5.670 35.896", "As -2.007 7.099 35.913", "Ga 2.005 2.817 37.994", "As 0.007 9.939 37.948", "Ga -0.006 5.667 31.888", "As 1.998 7.083 31.891", "Ga 2.003 8.504 33.893", "As -0.002 4.250 33.890", "Ga -0.017 5.670 35.896", "As 2.000 7.099 35.913", "Ga 2.005 8.484 37.994", "As 0.007 4.272 37.948", "Ag 3.066 4.919 40.509", "Ag 1.040 6.360 42.036", "Ag -0.950 7.776 43.497", "Ag -0.941 4.919 40.509", "Ag -1.020 2.126 40.489", "Ag 1.029 9.185 41.992", "Ag 3.034 4.931 43.473", "Ag -2.967 6.360 42.036", "Ag -0.950 2.109 43.497", "Ag 1.043 6.365 39.136", "Ag -1.020 7.793 40.489", "Ag 1.029 3.518 41.992", "Ag -0.973 4.931 43.473", "Ag -2.964 6.365 39.136", "Ag 1.045 3.523 45.007", "Ag -0.958 4.939 46.463", "Ag -2.964 6.355 47.982", "Ag -0.955 2.108 49.489", "Ag 1.046 9.189 50.964", "Ag 3.049 4.941 52.467", "Ag 1.044 6.358 53.959", "Ag 1.042 6.357 44.995", "Ag -0.962 7.772 46.478", "Ag 1.046 3.522 47.988", "Ag -0.963 4.941 49.484", "Ag -2.961 6.357 50.967", "Ag -0.958 2.108 52.467", "Ag 1.044 9.191 53.959", "Ag 1.045 9.189 45.007", "Ag 3.049 4.939 46.463", "Ag 1.044 6.355 47.982", "Ag -0.955 7.774 49.489", "Ag 1.046 3.522 50.964", "Ag -0.958 4.941 52.467", "Ag -2.963 6.358 53.959", "Ag -2.965 6.357 44.995", "Ag -0.962 2.106 46.478", "Ag 1.046 9.189 47.988", "Ag 3.045 4.941 49.484", "Ag 1.046 6.357 50.967", "Ag -0.958 7.775 52.467", "Ag 1.044 3.524 53.959"], "doped": ["Ga -0.028 11.246 7.506", "As -2.031 6.986 7.696", "Ga 1.976 2.842 9.616", "As -0.028 9.918 9.573", "Ga 3.987 5.662 11.579", "As -2.023 7.080 11.601", "Ga 1.990 2.836 13.598", "As -0.013 9.921 13.589", "Ga 4.001 5.673 15.593", "As -2.010 7.091 15.600", "Ga -0.028 5.579 7.505", "As 1.976 6.986 7.696", "Ga 1.976 8.509 9.616", "As -0.028 4.252 9.573", "Ga -0.020 5.663 11.579", "As 1.984 7.080 11.602", "Ga 1.990 8.503 13.598", "As -0.013 4.254 13.589", "Ga -0.006 5.673 15.593", "As 1.997 7.091 15.601", "H -0.028 10.372 6.224", "H -2.032 7.871 6.477", "H -0.028 4.705 6.223", "H 1.976 7.870 6.477", "Ga 2.004 2.844 17.602", "As 0.000 9.929 17.601", "Ga 4.014 5.681 19.604", "As -1.997 7.099 19.606", "Ga 2.016 2.852 21.608", "As 0.013 9.937 21.611", "Ga 4.026 5.689 23.614", "As -1.985 7.107 23.613", "Ga 2.028 2.860 25.614", "As 0.025 9.945 25.621", "Ga 4.038 5.696 27.625", "As -1.973 7.116 27.618", "Ga 2.040 2.870 29.616", "As 0.037 9.953 29.632", "Ga 2.004 8.510 17.603", "As 0.000 4.262 17.601", "Ga 0.006 5.681 19.605", "As 2.010 7.099 19.609", "Ga 2.016 8.518 21.613", "As 0.013 4.270 21.612", "Ga 0.019 5.689 23.615", "As 2.023 7.107 23.620", "Ga 2.029 8.526 25.625", "As 0.025 4.278 25.622", "Ga 0.030 5.697 27.626", "As 2.035 7.115 27.634", "Ga 2.041 8.533 29.643", "As 0.036 4.287 29.635", "Ga 4.051 5.705 31.637", "As -1.963 7.125 31.616", "Ga 2.049 2.889 33.602", "As 0.054 9.959 33.642", "Ga 4.054 5.700 35.664", "As -1.959 7.143 35.595", "Ga 2.028 3.022 37.492", "As 0.093 9.994 37.723", "Ga 0.040 5.708 31.640", "As 2.047 7.122 31.656", "Ga 2.053 8.534 33.675", "As 0.041 4.298 33.649", "Ga 0.041 5.715 35.669", "As 2.060 7.138 35.711", "Ga 2.052 8.454 37.854", "As -0.001 4.355 37.746", "Ag 3.038 4.857 40.508", "Ag 1.040 6.311 42.030", "Ag -0.961 7.745 43.507", "Ag -0.929 4.876 40.483", "Ag -1.069 2.105 40.468", "Ag 1.032 9.168 41.998", "Ag 3.013 4.897 43.490", "Ag -2.998 6.319 42.035", "Ag -0.967 2.079 43.495", "Ag 1.072 6.335 39.085", "Ag -0.964 7.722 40.596", "Ag 1.011 3.470 41.987", "Ag -0.982 4.902 43.479", "Ag -3.057 6.299 39.170", "Ag 1.030 3.492 45.010", "Ag -0.969 4.920 46.473", "Ag -2.970 6.343 47.982", "Ag -0.960 2.097 49.493", "Ag 1.043 9.186 50.967", "Ag 3.049 4.941 52.467", "Ag 1.044 6.358 53.959", "Ag 1.032 6.329 44.996", "Ag -0.970 7.752 46.480", "Ag 1.037 3.506 47.986", "Ag -0.969 4.930 49.486", "Ag -2.963 6.353 50.969", "Ag -0.958 2.108 52.467", "Ag 1.044 9.191 53.959", "Ag 1.036 9.167 45.001", "Ag 3.039 4.918 46.476", "Ag 1.035 6.340 47.986", "Ag -0.958 7.764 49.487", "Ag 1.043 3.519 50.966", "Ag -0.958 4.941 52.467", "Ag -2.963 6.358 53.959", "Ag -2.977 6.330 44.996", "Ag -0.971 2.084 46.486", "Ag 1.040 9.175 47.984", "Ag 3.041 4.932 49.485", "Ag 1.042 6.353 50.970", "Ag -0.958 7.775 52.467", "Ag 1.044 3.524 53.959", "H -1.844 7.671 38.837"]}, "notes_on_the_results": {"warnings": ["At the interface r²SCAN puts H 0.11 eV lower in place of Ag, so the main values aren't those of its lowest site."]}, "run_times": ["r²SCAN relaxation in our DFT code, 35 runs (110 to 111 atoms): 210 to 1,393 s each on 16 vCPUs (AMD EPYC).", "search of the dopant's sites with the learned potential PET-MAD (110 atoms): 413 s on 16 vCPUs (Intel Xeon).", "r²SCAN single point in our DFT code, 24 runs (1 to 111 atoms): 14 to 506 s each on 16 vCPUs (AMD EPYC).", "r²SCAN single point in our DFT code, 4 runs (111 to 221 atoms): 329 to 594 s each on 32 vCPUs (AMD EPYC).", "HSE06 single point in our DFT code, 8 runs (110 to 111 atoms): 227 to 287 s each on 16 vCPUs (AMD EPYC).", "run in our DFT code that needed a larger machine, 2 runs (111 atoms): 565 to 614 s each on 32 vCPUs (AMD EPYC).", "HSE06 single point in our DFT code, 3 runs (110 to 111 atoms): 504 to 1,082 s each on 60 vCPUs (Intel Xeon).", "HSE06 single point in our DFT code (1 atoms): 28 s on 16 vCPUs (AMD EPYC).", "r²SCAN relaxation in our DFT code, 4 runs (220 to 221 atoms): 406 to 1,609 s each on 32 vCPUs (AMD EPYC).", "r²SCAN single point in our DFT code (221 atoms): 985 s on 60 vCPUs (Intel Xeon).", "r²SCAN band edges of a bulk crystal in our DFT code, 2 runs (2 atoms): 5 to 7 s each on 16 vCPUs (AMD EPYC).", "HSE06 band edges of a bulk crystal in our DFT code (2 atoms): 8 s on 16 vCPUs (AMD EPYC).", "HSE06 single point in our DFT code (110 atoms): 231 s on 32 vCPUs (AMD EPYC)."]}